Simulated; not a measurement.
{"formula": "Ba2Pd6SbTe", "space_group": "C2/m", "property": "relaxed structure and formation energy", "method": {"name": "r²SCAN", "program": "dft", "known_error": "On compounds other than oxides and halides in our tests, it missed measured formation enthalpies by 0.06 eV per atom and volumes by 1.6% on average. Its competing phases and elements may have used any of our builds. Put on one zero, their energies agreed within 0.13 meV per atom in nine of ten, but about one magnetic run in fifty ended in another state."}, "notes": ["A learned potential took the relaxation's first steps, and DFT finished it. No distortion of lower symmetry was looked for, except any that an order of spins or orbitals brings, so the crystal may be unstable against one.", "The values with spin–orbit coupling rest on a further run, with no atom moved. All the others leave it out.", "The hull is built from a list of measured and predicted phases of these elements, in the same method. Most of those were relaxed by a learned potential and then loosely by DFT, which in a few left the potential's cell as it was.", "In our tests the cohesive energies of 22 transition metals missed by 0.4 eV per atom on average, and a compound carries its elements' errors in proportion.", "The states at the Fermi level are averaged over about 0.1 eV.", "A label such as Pd1 counts that element's sites, in the structure's order.", "Our list of phases has no other structure of this formula, so none was compared."], "structure": {"cell": {"a": 12.878, "b": 5.727, "c": 8.758, "beta": 131.87}, "sites": [["Ba", "4i", 0.2487, 0, 0.7108], ["Pd", "4i", 0.2491, 0, 0.1062], ["Pd", "8j", 0.0207, 0.2506, 0.7736], ["Sb", "2a", 0, 0, 0], ["Te", "2d", 0, 0.5, 0.5]], "relaxed_in": "r²SCAN", "before_relaxation": {"source": "a calculated one from the Alexandria database", "space_group": "C2/m", "cell": {"a": 12.943, "b": 5.808, "c": 8.788, "beta": 131.59}, "sites": [["Ba", "4i", 0.2485, 0, 0.7118], ["Pd", "4i", 0.2491, 0, 0.1062], ["Pd", "8j", 0.0202, 0.2505, 0.7731], ["Sb", "2a", 0, 0, 0], ["Te", "2d", 0, 0.5, 0.5]]}}, "values": {"formation_energy_eV_per_atom": -0.704, "energy_above_hull_meV_per_atom": 106, "cohesive_energy_eV_per_atom": 4.05, "band_gap_eV": 0.0, "states_at_fermi_level_per_eV_per_atom": 0.33, "unenhanced_sommerfeld_coefficient_mJ_per_K2_per_mol_of_atoms": 0.78, "density_g_per_cm3": 8.03, "volume_Å3_per_atom": 24.05, "magnetic_order": "none", "formation_energy_with_spin_orbit_eV_per_atom": -0.697, "band_gap_with_spin_orbit_eV": 0.0, "states_at_fermi_level_with_spin_orbit_per_eV_per_atom": 0.33, "dimensions_of_bonding": 3, "is_polar": false, "nearest_neighbours_Å": {"Pd–Sb": 2.6, "Pd–Te": 2.65, "Ba–Pd": 3.27}, "neighbours": {"Ba": "11 Pd at 3.27 to 3.65 Å, 2 Te at 3.74 Å and 2 Sb at 3.76 Å", "Pd1": "1 Sb at 2.68 Å, 1 Te at 2.73 Å, 4 Pd at 2.79 Å and 3 Ba (2 at 3.27 and 1 at 3.46 Å) [2 more Pd at 3.42 Å]", "Pd2": "1 Sb at 2.60 Å, 1 Te at 2.65 Å, 4 Pd (2 at 2.79, 1 at 2.86 and 1 at 2.87 Å) and 4 Ba at 3.47 to 3.65 Å", "Sb": "6 Pd (4 at 2.60 and 2 at 2.68 Å) and 4 Ba at 3.76 Å", "Te": "6 Pd (4 at 2.65 and 2 at 2.73 Å) and 4 Ba at 3.74 Å"}, "lowest_mixture_of_other_formulas": [{"formula": "BaPd3Sb", "space_group": "I4_1md", "share_of_atoms": 0.286, "formation_energy_eV_per_atom": -0.74, "structure_is_by_analogy": true}, {"formula": "BaPd5", "space_group": "P6/mmm", "share_of_atoms": 0.257, "formation_energy_eV_per_atom": -0.363, "structure_is_from": "the Materials Project"}, {"formula": "Pd5Sb", "space_group": "C2/m", "share_of_atoms": 0.257, "formation_energy_eV_per_atom": -0.315, "structure_is_by_analogy": true}, {"formula": "BaTe", "space_group": "Fm-3m", "share_of_atoms": 0.2, "formation_energy_eV_per_atom": -2.121, "structure_is_from": "the Materials Project"}], "energy_above_that_mixture_meV_per_atom": 106}, "notes_on_the_results": {"notes": ["The formation energy is relative to bcc Ba, fcc Pd (ferromagnetic in r²SCAN, unlike the real metal; the moments lower that metal by about 10 meV per Pd atom), rhombohedral Sb and trigonal Te.", "No lower state came from starting with parallel spins."]}, "run_times": {"relaxation_and_ground_state": ["The learned potential PET-MAD, first guess at the structure, which DFT may not use (10 atoms): 18 s on 4 vCPUs (AMD EPYC).", "r²SCAN single point, 2 runs (10 atoms): 20 s (45 k-points, spin-polarised) and 30 s (144 k-points, light settings) on 4 vCPUs (Intel Xeon).", "r²SCAN single point, 3 runs (10 atoms): from 5 s to 11 s (both of those: 144 k-points, spin-polarised, light settings) on 16 vCPUs (AMD EPYC), summing to 25 s.", "r²SCAN relaxation (10 atoms, 180 k-points, 5 steps): 9 s on 16 vCPUs (AMD EPYC).", "r²SCAN single point with band energies (10 atoms, 180 k-points, bands at 254 k-points): 17 s on 16 vCPUs (AMD EPYC).", "r²SCAN single point with density of states (10 atoms, 75 k-points, 600-point k-mesh for the density of states): 11 s on 16 vCPUs (AMD EPYC).", "r²SCAN+SOC single point with density of states (10 atoms, 75 k-points, 600-point k-mesh for the density of states): 68 s on 16 vCPUs (Intel Xeon).", "Together these used 39 vCPU-minutes."]}}